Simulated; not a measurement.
{"formula": "KInF4", "space_group": "Pnma", "property": "orbital make-up of the electronic states", "method": {"name": "r²SCAN, with Löwdin's projections of the states", "program": "our DFT code", "known_error": "In our tests on 61 crystals, our DFT code and VASP agreed within 0.05 eV on a centre and 1 point on a share nine times in ten, but another choice of orbitals often changes a share by 10 to 60% of itself, and typically moves a centre by 0.1 eV, or by 0.3 for an early metal's d and 0.7 for a metal's p."}, "notes": ["Our DFT code projects the states on free atoms' orbitals, made orthogonal by Löwdin's method, and our own script averages over energy, so counts and shares are approximate.", "A shell's centre is the mean energy of the middle 80% of its filled states, over all its element's atoms, and its marks are the means around their 10% and 90% points. Its count includes its share of the bonds, so a formally empty shell has one too.", "What a shell has below the lowest energy that is counted, as in the 2s bands of N, O and F, is left out, so its count can be short.", "Energies are from the valence-band top, and states are counted down to −12 eV, or −17 for K 3p and In 5s. A shell may have gaps between its marks, so its centre is a mean and needn't be a level. Weight in a distant band can pull a mark far out, and the centre too.", "The shares of the highest filled and the lowest empty state are means over any states that are degenerate with them. Those within 0.3 eV can differ, since a flatter band nearby can outweigh that state.", "These states are calculated without spin–orbit coupling, which would split In 5p.", "The remaining notes are on the crystal's structure and ground state.", "The gap of a halide in r²SCAN is typically 25 to 35% too narrow, by our tests."], "caution": "Some of these results are doubtful; see the notes after them.", "structure": {"cell": {"a": 12.473, "b": 7.926, "c": 8.183}, "sites": [["K", "4c", 0.0097, 0.25, 0.1225], ["K", "4c", 0.0304, 0.25, 0.6256], ["In", "8d", 0.2459, 0.5013, 0.373], ["F", "4c", 0.2902, 0.25, 0.3186], ["F", "4c", 0.303, 0.25, 0.9256], ["F", "8d", 0.0879, 0.055, 0.3593], ["F", "8d", 0.0964, 0.0578, 0.89], ["F", "8d", 0.242, 0.0627, 0.6231]], "relaxed_in": "r²SCAN", "starting_structure": "a calculated one from the Materials Cloud three-dimensional crystals database, as copied in the data set Massive Atomic Diversity"}, "values": {"filled_shells": {"K 3p": {"electrons_per_atom": 6.0, "centre_eV": -8.98, "lower_mark_eV": -9.1, "upper_mark_eV": -8.8}, "In 5s": {"electrons_per_atom": 0.4, "centre_eV": -4.01, "lower_mark_eV": -4.7, "upper_mark_eV": -2.0}, "In 5p": {"electrons_per_atom": 0.5, "centre_eV": -2.32, "lower_mark_eV": -4.0, "upper_mark_eV": -1.1}, "F 2p": {"electrons_per_atom": 5.7, "centre_eV": -1.13, "lower_mark_eV": -3.1, "upper_mark_eV": -0.2}}, "shares_within_0.3_eV_of_the_valence_band_top_percent": {"F 2p": 97, "the rest": 3}, "shares_within_0.3_eV_of_the_conduction_band_bottom_percent": {"In 5s": 43, "F 2p": 12, "In 5p": 2, "the rest": 43}, "shares_of_the_highest_filled_state_percent": {"F 2p": 95, "the rest": 5}, "shares_of_the_lowest_empty_state_percent": {"In 5s": 41, "F 2p": 11, "the rest": 49}}, "ground_state": {"method": "r²SCAN", "program": "our DFT code", "energy_above_hull_meV_per_atom": 1, "magnetic_order": "none"}, "notes_on_the_results": {"notes": ["The highest energy at which K 3p holds most of the states is −8.76 eV, and the next band begins 3.90 eV above that.", "The rest of the states lies in shells that aren't named, such as most elements' outer s, or in no orbital, as between the atoms. At the conduction-band bottom it is so large that the named shells are a poor description. Most metals' empty p shells aren't projected on, so their neighbours' counts and shares take in part of that weight."]}, "run_times": {"this_property": ["Our DFT code, r²SCAN single point with density of states (48 atoms, 36 k-points, 245-point k-mesh for the density of states): 99 s on 16 vCPUs (AMD EPYC)."]}}